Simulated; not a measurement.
{"formula": "LaCeN2I", "space_group": "P2_1/m", "property": "spin–orbit splittings at the band edges", "method": {"name": "r²SCAN with spin–orbit coupling", "program": "dft", "known_error": "In our tests on 11 semiconductors with no atom heavier than tellurium, r²SCAN's split-off energies were typically 5% under the measured ones (in Carrier and Wei, arXiv:cond-mat/0403409), while its gaps are usually too narrow, and its spin splittings have had only one test against measurement (Sakano et al., arXiv:1205.3005)."}, "notes": ["The bands, and so the gap, were made self-consistent with spin–orbit coupling, with no atom moved.", "The crystal has an inversion, which with time reversal keeps every level twofold, so no band's spins are split.", "Coordinates of k are in the reciprocal axes of the conventional cell.", "The remaining notes are on the crystal's structure and ground state.", "The gap in r²SCAN+rVV10 is typically 20 to 30% too narrow, by our tests."], "values": {"r²SCAN_gap_without_the_coupling_eV": 1.52, "r²SCAN_gap_with_the_coupling_eV": 1.43, "valence_top_at": "near k = (0, 0.33, 0.5)", "conduction_bottom_at": "Γ", "valence_spin_splitting_meV": 0, "valence_spin_splitting_coefficient_α_eV_Å": 0, "conduction_spin_splitting_meV": 0, "conduction_spin_splitting_coefficient_α_eV_Å": 0}, "structure": {"cell": {"a": 7.383, "b": 4.227, "c": 8.187, "beta": 106.43}, "sites": [["La", "2e", 0.1599, 0.25, 0.4197], ["Ce", "2e", 0.1354, 0.25, 0.9059], ["N", "2e", 0.9872, 0.25, 0.1109], ["N", "2e", 0.995, 0.25, 0.6363], ["I", "2e", 0.5431, 0.25, 0.2499]], "relaxed_in": "r²SCAN+rVV10", "starting_structure": "a calculated one from the Alexandria database"}, "ground_state": {"method": "r²SCAN+rVV10", "program": "dft", "energy_above_hull_meV_per_atom": 0, "magnetic_order": "none"}, "notes_on_the_results": {"notes": ["Without the coupling, neither edge is a threefold level that lies clear of the other bands, so no split-off energy is given."]}, "run_times": {"this_property": ["r²SCAN single point, 2 runs (10 atoms): 12 s (36 k-points) and 32 s (168 k-points) on 4 vCPUs (Intel Xeon).", "r²SCAN single point with band energies (10 atoms, 36 k-points, bands at 101 k-points): 7 s on 16 vCPUs (AMD EPYC).", "r²SCAN single point with band energies, 2 runs (10 atoms, 36 k-points): 20 s (bands at 30 k-points) and 22 s (bands at 44 k-points) on 4 vCPUs (Intel Xeon).", "r²SCAN+SOC single point with band energies (10 atoms, 36 k-points, with a search for the band edges over many further k-points): 12 s on 16 vCPUs (AMD EPYC).", "Together these used 11 vCPU-minutes."]}}